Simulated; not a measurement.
{"formula": "Cs4PbBr6", "space_group": "R-3c", "property": "the band gap in LAK, TASK, mTASK or HLE17, semilocal stand-ins for a hybrid", "method": {"name": "a meta-GGA made for gaps, starting from the crystal as relaxed in r²SCAN+rVV10", "program": "VASP 6.6.1", "settings": {"functional": "LAK"}, "run_in": "LAK", "in_general": "Each meta-GGA is self-consistent on the ground state's structure and magnetic order, without spin–orbit coupling. In our tests against measured gaps, mean errors for s–p semiconductors and wide-gap insulators were: TASK +0.1 and −0.5 eV, mTASK +0.4 and +0.5, LAK −0.2 and −2.4, HLE17 −0.3 and −1.7, and r²SCAN −0.6 and −2.5. All were low for oxides with empty d shells, and TASK averaged −0.7 in oxides and fluorides. VASP gives the levels, and our own scripts find the band edges. Any check in GPAW calls Libxc through a wrapper of our own for LAK and HLE17, and makes some of its PAW files afresh."}, "values": {"band_gap_in_LAK_in_eV": 4.33, "excess_of_the_least_direct_gap_over_the_band_gap_in_LAK_in_eV": 0}, "structure": {"cell": {"a": 13.597, "c": 17.244}, "sites": [["Cs", "6a", 0, 0, 0.25], ["Cs", "18e", 0.3769, 0, 0.25], ["Pb", "6b", 0, 0, 0], ["Br", "36f", 0.0297, 0.1948, 0.398]], "relaxed_in": "r²SCAN+rVV10", "starting_structure": "a measured one from the Crystallography Open Database"}, "notes_on_the_results": {"notes": ["Band gap in LAK, by VASP, on the structure that r²SCAN+rVV10 gave: 4.33 eV, direct, at Γ.", "Band gap in r²SCAN+rVV10 itself, by our DFT code in the ground state: 4.20 eV, direct, at Γ."]}, "run_times": {"this_calculation": ["VASP, LAK ground state and band-edge search (22 atoms, 3×3×3 k-mesh): 12 min on 16 vCPUs (AMD EPYC)."]}}